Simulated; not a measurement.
{"formula": "CaMoO3", "space_group": "P-1", "property": "magnetic ground state among collinear orders", "method": {"name": "r²SCAN+U (U = 2.7 eV on Mo)", "program": "dft", "known_error": "On oxides and halides with a U in our tests, it told rightly whether a magnet has a net moment or is an antiferromagnet in 158 of 184, missed measured ordered moments by 0.3 μB on average, and gave an order to 10 of 11 that really have none. Its competing phases and elements may have used any of our builds. Put on one zero, their energies agreed within 0.13 meV per atom in nine of ten, but about one magnetic run in fifty ended in another state."}, "notes": ["The moments are spins alone, and a site's is that within a sphere whose radius is about 0.4 of its atom's shortest bond. That holds only a third to three quarters of a 4d or 5d ion's spin.", "A label such as Mo1 counts that element's sites, in the structure's order.", "The gap in r²SCAN+U may be too narrow, but a U on Mo or W can also open a gap in a crystal that is really a metal."], "caution": "Some of these results are doubtful; see the notes after them.", "values": {"magnetic_order": "antiferromagnetic", "kind_of_order_is_decided_in_this_method": true, "net_moment_μB_per_formula_unit": 0.0, "site_moments_μB": {"Mo1": [0.56, -0.56], "Mo2": [1.07, -1.07], "Mo3": [1.58, -1.58], "Mo4": [1.04, -1.04], "O4": [0.05, -0.05]}, "list_of_orders": [{"order": "the ground state's order (spins opposed in none of the Mo1–Mo3 pairs at 3.88 Å, all of the Mo1–Mo2 pairs at 3.93 Å, all of the Mo3–Mo4 pairs at 3.93 Å and all of the Mo1–Mo3 pairs at 3.95 Å)", "energy_meV_per_magnetic_atom": -32}, {"order": "spins opposed in none of the Mo1–Mo3 pairs at 3.88 Å, half of the Mo1–Mo2 pairs at 3.93 Å, half of the Mo3–Mo4 pairs at 3.93 Å and all of the Mo1–Mo3 pairs at 3.95 Å", "energy_meV_per_magnetic_atom": -22}, {"order": "spins opposed in none of the Mo1–Mo3 pairs at 3.88 Å, all of the Mo1–Mo2 pairs at 3.93 Å, all of the Mo3–Mo4 pairs at 3.93 Å and none of the Mo1–Mo3 pairs at 3.95 Å", "energy_meV_per_magnetic_atom": -19.7}, {"order": "parallel spins", "energy_meV_per_magnetic_atom": 0}, {"order": "spins opposed in all of the Mo1–Mo3 pairs at 3.88 Å, all of the Mo1–Mo2 pairs at 3.93 Å, all of the Mo3–Mo4 pairs at 3.93 Å and all of the Mo1–Mo3 pairs at 3.95 Å", "energy_meV_per_magnetic_atom": 9.3}]}, "structure": {"cell": {"a": 5.436, "b": 5.628, "c": 7.87, "alpha": 89.78, "beta": 89.83, "gamma": 88.64}, "sites": [["Ca", "2i", 0.004, 0.5478, 0.2513], ["Ca", "2i", 0.4813, 0.0569, 0.2499], ["Mo", "1a", 0, 0, 0], ["Mo", "1b", 0, 0, 0.5], ["Mo", "1e", 0.5, 0.5, 0], ["Mo", "1h", 0.5, 0.5, 0.5], ["O", "2i", 0.102, 0.0376, 0.7547], ["O", "2i", 0.1924, 0.2905, 0.0524], ["O", "2i", 0.195, 0.2906, 0.4503], ["O", "2i", 0.2871, 0.8069, 0.046], ["O", "2i", 0.2978, 0.7947, 0.4474], ["O", "2i", 0.4074, 0.5384, 0.7438]], "relaxed_in": "r²SCAN+U (U = 2.7 eV on Mo)", "starting_structure": "a calculated one from the Materials Project"}, "measured": ["Measurements find no magnetic order (for the crystal whose published structure has space group Pnma; quoted by Bakradze and Kuzmin, Materials, 2022)."], "ground_state": {"method": "r²SCAN+U", "program": "dft", "energy_above_hull_meV_per_atom": 0}, "notes_on_the_results": {"notes": ["By their coarse meshes of k-points, the list's energies can be several meV off.", "Spins are parallel out to 3.87 Å, and opposed in all of the Mo1–Mo2 pairs at 3.93 Å and in all of the Mo3–Mo4 pairs at 3.93 Å. The pairs that O bridges at over 140° are Mo–O–Mo at 3.87 Å (148 to 150°), all parallel; and Mo–O–Mo at 3.93 Å (146 to 149°) and 3.96 Å (148 to 150°), all opposed.", "This is the lowest state found from 33 collinear starts. The list's distances and energies, per Mo, are from rougher runs with fewer k-points, on the structure relaxed from parallel spins. With the two compared states relaxed and with the full k-points, this state lies 38 meV per Mo below parallel spins. The list leaves out further states, from −18.2 up.", "The electrons with a U may settle in several states, and this is the lowest that a search found in this cell."]}}